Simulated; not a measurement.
{"formula": "Th2SbN2", "space_group": "I4/mmm", "property": "Mössbauer parameters", "of": {"nucleus": "121Sb"}, "method": {"name": "r²SCAN", "program": "dft", "known_error": "In our tests its isomer shifts missed 16 measured ones by 0.5 mm/s on average, and its quadrupole couplings missed 83 measured ones of various elements, three of them Sb's, by 10% in the median."}, "notes": ["The parameters are for atoms at rest. Velocities are for the γ ray of 37.13 keV. The coupling is eQVzz, for the ground level's tabulated quadrupole moment Q of −543 mb (Stone, IAEA, INDC(NDS)-0833, 2021).", "The isomer shift is against InSb, from the density at the nucleus by a straight line that is fitted to the measured shifts of 16 sites. In our tests that line put InSb itself at +0.47 mm/s, and not at zero. How well it ranks similar crystals hasn't been tested.", "Spin–orbit coupling is left out, which can move the gradients at and beside Th and Sb. In our tests it moved some heavy elements' by next to nothing, and Bi's in Bi₂Se₃ by over half."], "values": {"sites": {"Sb": {"isomer_shift_mm_per_s": -0.47, "quadrupole_coupling_mm_per_s": 15.89, "Vzz_1e21_V_per_m2": -36.3, "asymmetry": 0, "Vzz_axis": "along c"}}}, "structure": {"cell": {"a": 4.051, "c": 13.897}, "sites": [["Th", "4e", 0, 0, 0.3333], ["Sb", "2a", 0, 0, 0], ["N", "4d", 0, 0.5, 0.25]], "relaxed_in": "r²SCAN", "starting_structure": "a measured one from the Crystallography Open Database"}, "ground_state": {"method": "r²SCAN", "program": "dft", "energy_above_hull_meV_per_atom": 0, "magnetic_order": "none"}, "notes_on_the_results": {"notes": ["By Löwdin's projections, Sb's valence shell holds 1.71 s and 3.76 p electrons, of which the p orbital along the axis of Vzz holds 1.45 electrons, and the two across it 1.16 each on average. These counts move charge from anions to cations, so they compare only between sites with like neighbours, and to about 0.03 electron. In our tests such counts followed large changes of a gradient, but not always those of about 10%. In a few test crystals an s electron was worth about −19 mm/s of shift, and a p electron +1."]}, "run_times": {"this_property": ["r²SCAN single point with electric field gradients, 2 runs (5 atoms): 13 s (1,728 k-points) and 18 s (3,456 k-points) on 4 vCPUs (AMD EPYC).", "r²SCAN single point (5 atoms, 800 k-points): 11 s on 4 vCPUs (AMD EPYC).", "Together these used 2.8 vCPU-minutes."]}}